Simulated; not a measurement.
{"formula": "NiIn2SnTe", "space_group": "P4/mmm", "property": "relaxed structure and formation energy", "method": {"name": "r²SCAN+rVV10", "program": "dft"}, "notes": ["A learned potential took the relaxation's first steps, and DFT finished it. No distortion of lower symmetry was looked for, except any that an order of spins or orbitals brings, so the crystal may be unstable against one.", "The values with spin–orbit coupling rest on a further run, with no atom moved. All the others leave it out.", "The hull is built from a list of measured and predicted phases of these elements, in the same method. Most of those were relaxed by a learned potential and then loosely by DFT, which in a few left the potential's cell as it was.", "In our tests the cohesive energies of 22 transition metals missed by 0.4 eV per atom on average, and a compound carries its elements' errors in proportion.", "The states at the Fermi level are averaged over about 0.1 eV.", "Our list of phases has no other structure of this formula, so none was compared."], "values": {"formation_energy_eV_per_atom": -0.168, "energy_above_hull_meV_per_atom": 139, "cohesive_energy_eV_per_atom": 3.4, "band_gap_eV": 0.0, "states_at_fermi_level_per_eV_per_atom": 0.22, "unenhanced_sommerfeld_coefficient_mJ_per_K2_per_mol_of_atoms": 0.52, "density_g_per_cm3": 7.2, "volume_Å3_per_atom": 24.65, "magnetic_order": "none", "formation_energy_with_spin_orbit_eV_per_atom": -0.165, "band_gap_with_spin_orbit_eV": 0.0, "states_at_fermi_level_with_spin_orbit_per_eV_per_atom": 0.22, "dimensions_of_bonding": 3, "is_polar": false, "nearest_neighbours_Å": {"Ni–Sn": 2.45, "Ni–In": 2.51, "In–Te": 3.51}, "neighbours": {"Ni": "2 Sn at 2.45 Å and 4 In at 2.51 Å", "In": "2 Ni at 2.51 Å (180° apart), 4 Sn at 3.51 Å and 4 Te at 3.51 Å", "Sn": "2 Ni at 2.45 Å (180° apart), 8 In at 3.51 Å and 4 Te at 3.54 Å", "Te": "8 In at 3.51 Å and 4 Sn at 3.54 Å [TeIn₈Sn₄ cuboctahedron]"}, "shortest_distances_of_other_pairs_Å": {"In–In": 3.54}, "lowest_mixture_of_other_formulas": [{"formula": "NiInSn", "space_group": "F-43m", "share_of_atoms": 0.6, "formation_energy_eV_per_atom": -0.219, "structure_is_from": "OQMD"}, {"formula": "InTe", "space_group": "R3m", "share_of_atoms": 0.4, "formation_energy_eV_per_atom": -0.439, "structure_is_by_analogy": true}], "energy_above_that_mixture_meV_per_atom": 139}, "structure": {"cell": {"a": 5.011, "c": 4.909}, "sites": [["Ni", "1a", 0, 0, 0], ["In", "2f", 0, 0.5, 0], ["Sn", "1b", 0, 0, 0.5], ["Te", "1d", 0.5, 0.5, 0.5]], "relaxed_in": "r²SCAN+rVV10", "before_relaxation": {"source": "a calculated one from the Alexandria database", "space_group": "P4/mmm", "cell": {"a": 5.071, "c": 5.009}, "sites": [["Ni", "1a", 0, 0, 0], ["In", "2f", 0, 0.5, 0], ["Sn", "1b", 0, 0, 0.5], ["Te", "1d", 0.5, 0.5, 0.5]]}}, "notes_on_the_results": {"notes": ["Through its 4 Te, In shares edges with 8 In and 4 Sn, and corners with 12 In (In–Te–In 119 to 180°) and 8 Sn. Through its 4 Te, Sn shares edges with 8 In and 4 Sn, and corners with 16 In and 4 Sn (Sn–Te–Sn 180°). That count leaves out Ni.", "The formation energy is relative to ferromagnetic fcc Ni, fcc In, grey Sn and trigonal Te.", "No lower state came from starting with parallel spins.", "Its electrons could fill whole bands, but these overlap the next by at least 0.78 eV."], "on_the_method": {"known_error": "On compounds with a large volume per atom in our tests, it missed measured formation enthalpies by 0.06 eV per atom and volumes by 1.7% on average. Its competing phases and elements may have used any of our builds. Put on one zero, their energies agreed within 0.13 meV per atom in nine of ten, but about one magnetic run in fifty ended in another state."}}, "run_times": {"relaxation_and_ground_state": ["The learned potential PET-OMat, first guess at the structure, which DFT may not use (5 atoms): 10 s on 4 vCPUs (Intel Xeon).", "r²SCAN+rVV10 single point, 4 runs (5 atoms): from 4 s (250 k-points, light settings) to 12 s (250 k-points, spin-polarised, light settings) on 4 vCPUs (AMD EPYC), summing to 37 s.", "r²SCAN+rVV10 relaxation (5 atoms, 320 k-points, 5 steps): 15 s on 4 vCPUs (AMD EPYC).", "r²SCAN+rVV10 relaxation (5 atoms, 686 k-points, 5 steps): 11 s on 16 vCPUs (AMD EPYC).", "r²SCAN+rVV10 single point with band energies, 3 runs (5 atoms, 360 k-points): from 8 s (bands at 19 k-points) to 17 s (bands at 186 k-points) on 4 vCPUs (AMD EPYC), summing to 34 s.", "r²SCAN+rVV10 single point with band energies (5 atoms, 360 k-points, bands at 543 k-points): 7 s on 16 vCPUs (AMD EPYC).", "r²SCAN+rVV10 single point with density of states (5 atoms, 128 k-points, 1,024-point k-mesh for the density of states): 12 s on 4 vCPUs (AMD EPYC).", "r²SCAN+rVV10+SOC single point with density of states (5 atoms, 128 k-points, 1,024-point k-mesh for the density of states): 11 s on 16 vCPUs (AMD EPYC).", "Together these used 15 vCPU-minutes."]}}